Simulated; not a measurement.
{"formula": "CdBeS2", "space_group": "I-42d", "property": "point defect", "of": {"defect": "S on Cd's site"}, "method": {"name": "r²SCAN supercell at one k-point, searched from several starting structures in PBEsol, corrected for its size, and set against HSE06's band edges", "program": "VASP 6.6.1, with our DFT code for the band edges and the permittivity, and pydefect 0.10.1 for the correction"}, "notes": ["Charges from +4 to −2 were calculated, in a supercell of 48 atoms whose images lie 10.0 Å apart. There, at one mean-value k-point, away from Γ, VASP relaxed 29 defect structures with PBEsol, and then, with r²SCAN, the best at each charge that the defect held. A relaxation stops, often at its first step in the second functional, once it is predicted to gain under 4 meV more in the first or 8 meV in the second, and that gain is counted. One that runs out of steps may have up to 50 meV left. The size correction (after Kumagai and Oba) uses a static permittivity of 8.9 to 9.0 by axis.", "The remaining notes are on the crystal's structure and ground state.", "The gap in r²SCAN is typically 20 to 30% too narrow, by our tests."], "caution": "Some of these results are doubtful; see the notes after them.", "structure": {"cell": {"a": 5.47, "c": 10.183}, "sites": [["Cd", "4a", 0, 0, 0], ["Be", "4b", 0, 0, 0.5], ["S", "8d", 0.3137, 0.25, 0.125]], "relaxed_in": "r²SCAN", "starting_structure": "a calculated one from the Alexandria database"}, "values": {"host_band_gap_eV": 3.52, "stable_charges": null, "transition_levels": [{"charges": "+3/+2", "above_valence_band_eV": null, "below_conduction_band_eV": null}, {"charges": "+2/+1", "above_valence_band_eV": null, "below_conduction_band_eV": null}, {"charges": "+1/0", "above_valence_band_eV": 0.78, "below_conduction_band_eV": 2.74}, {"charges": "0/-1", "above_valence_band_eV": 2.12, "below_conduction_band_eV": 1.4}, {"charges": "-1/-2", "above_valence_band_eV": 2.48, "below_conduction_band_eV": 1.05}], "formation_energy_with_fermi_level_at_valence_band_top_eV": {"+4": 1.22, "+3": 0.61, "+2": null, "+1": 1.06, "0": 1.85, "-1": 3.97, "-2": 6.45}, "formation_energy_with_fermi_level_in_mid_gap_eV": 1.85, "growth_for_these_energies": {"favours_the_defect": "most", "chemical_potentials_from_elements_at_0_K_eV": {"S": 0.0, "Cd": -1.62}, "in_equilibrium_with": ["the phases into which the crystal would decompose, in its place", "elemental S", "solid CdS from the Materials Project"]}, "opposite_growth": {"chemical_potentials_from_elements_at_0_K_eV": {"S": -1.62, "Cd": 0.0}, "in_equilibrium_with": ["the phases into which the crystal would decompose, in its place", "elemental Cd", "solid CdS from the Materials Project"], "adds_to_formation_energy_eV": 3.24}, "unpaired_electrons": {"+3": 1, "+2": 0, "+1": 1, "0": 0, "-1": 1, "-2": 0}, "capture_of_a_carrier": {"charge_before": -1, "captures": "hole", "zero_phonon_line_eV": 2.12, "relaxation_energy_eV": 1.08, "mean_phonon_energy_meV": 22, "huang_rhys_factor": 48.8, "classical_barrier_to_nonradiative_capture_eV": 0.25, "emission_peak_if_radiative_eV": 1.05, "emission_width_at_300_K_eV": 0.57}}, "ground_state": {"method": "r²SCAN", "program": "our DFT code", "energy_above_hull_meV_per_atom": 36, "magnetic_order": "none"}, "notes_on_the_results": {"notes": ["Aligned by the mean electrostatic potential, HSE06's valence-band top lies 0.42 eV below r²SCAN's, and its conduction-band bottom 0.13 eV above r²SCAN's, whose gap is 2.98 eV with the supercell's settings. Unless it is said below, a deep level stays put while those edges move, so its depth changes by that edge's shift.", "At a charge of +3, with one unpaired electron and 72% of the atoms' spin on two S, it has 2 S at 2.06 to 2.09 Å, where Cd had 4 S at 2.54 Å (of which 2 S are now 3.04 to 3.42 Å away), and lies 0.4 Å off the site, and 2 S atoms have moved 0.6 to 0.7 Å off their sites, and two S have formed a bond of 2.12 Å. At a charge of +1, with one unpaired electron and 77% of the atoms' spin on three S, it has 2 S at 2.12 Å, where Cd had 4 S at 2.54 Å (of which 2 S are now 2.96 Å away), and lies 0.5 Å off the site. At a charge of 0, it has 2 S at 2.12 to 2.23 Å, where Cd had 4 S at 2.54 Å (of which 2 S are now 2.79 to 3.28 Å away), and lies 0.7 Å off the site. At a charge of −1, with one unpaired electron and 79% of the atoms' spin on two S, it has 2 S at 2.11 to 2.68 Å, where Cd had 4 S at 2.54 Å (of which 2 S are now 2.94 to 3.34 Å away), and lies 1.0 Å off the site. At a charge of −2, it has 1 S at 2.09 Å, where Cd had 4 S at 2.54 Å (of which 3 S are now 2.95 to 3.30 Å away), and lies 1.1 Å off the site.", "At a charge of +4 it or the atoms near it can rearrange, but the best such structure that was found misses being stable by 0.61 eV where it comes nearest: it has 3 S at 1.96 to 2.28 Å, where Cd had 4 S at 2.54 Å (of which 1 S is now 3.45 Å away), and lies 0.3 Å off the site, and 3 S atoms have moved 0.6 to 0.8 Å off their sites, and two S have formed a bond of 2.12 Å.", "These energies put the crystal 36 meV per atom above its competing phases of other formulas, so it is taken as level with them, which narrows the chemical potentials' range or fixes them.", "At a charge of −1 the defect can capture a hole from the valence-band top, which frees 2.12 eV. The atoms then move, by 6.6 amu^½ Å in mass-weighted distance, and give 1.08 eV to phonons, so the emission peaks at 1.05 eV. Of that relaxation, 0.14 eV is the correction for the cell's size, mostly for the ions' polarisation beyond it. The motion and its forces are only those within the cell. By the forces that set off that motion, the phonons' mean energy is 22 meV, and so the Huang–Rhys factor is 49. That makes the band 0.36 eV wide at half its height in the cold, and 0.57 eV at 300 K. The two states' parabolas cross 0.25 eV up, which is the classical barrier to capture without light. Any error in HSE06's gap passes into these energies. Stiff modes rule the phonons' mean energy, so the Huang–Rhys factor is a lower bound. In our tests in GaN, this method's emission peaks were 0.15 to 0.9 eV too low.", "The closed shell at a charge of +2 came out unstable beside a stable open one, from whose structure it wasn't started. So a lower form or spin of it may have been missed, and its energy and levels aren't settled.", "These numbers aren't settled, and are only for information. The charges that came out stable are +3, +1, 0, −1 and −2. With the Fermi level at the valence-band top, the formation energy came out at 0.95 eV at a charge of +2. Counted from the valence-band top, the runs put the level (+3/+1) at 0.23 eV.", "With the Fermi level less than 0.30 eV below the conduction-band bottom its energy is below zero, so it would form until it had pushed the Fermi level back.", "The size correction reaches 2.9 eV, so the energy at a charge of +4 and +3 is less sure. Its structure at a charge of +2 isn't described here, and may differ by bonds that are broken or made. Only the nearest neighbours are listed, so longer bonds may be left out. HSE06 often makes so wide a gap too narrow, by a few tenths of an eV or, in the widest, by over 2 eV, so levels may lie further from one edge or both than is given, and one just inside the true gap may be missed. The edges' error also passes into the formation energies of charged states, and of those with a shallow or localised carrier."], "on_the_method": {"known_error": "This sort of defect wasn't checked systematically, but donors' levels deeper than 0.1 eV were 0.4 eV from measured ones on average, and anion vacancies' 0.6 eV; formation energies were 0.5 eV off for Schottky and Frenkel pairs, nearly all in halides, and a like calculation of neutral oxygen vacancies was 0.8 eV off."}}, "run_times": {"this_property": ["Our DFT code, r²SCAN single point (8 atoms, 75 k-points): 7 s on 4 vCPUs (Intel Xeon).", "Our DFT code, HSE06 single point (8 atoms, 75 k-points): 28 s on 16 vCPUs (Intel Xeon).", "Our DFT code, r²SCAN single point with band energies (8 atoms, 147 k-points, bands at 4 k-points): 8 s on 4 vCPUs (Intel Xeon).", "Our DFT code, r²SCAN DFPT Γ-point phonons, permittivity and Born charges with their ground state (8 atoms, 5×5×5 k-mesh, further k-points of its own for the field's response): 19 s on 16 vCPUs (AMD EPYC).", "pydefect, finite-size charge corrections, 31 runs: 2 to 4 s each on 4 vCPUs (Intel Xeon), summing to 78 s.", "Its runs, timed or not, include those on the perfect crystal, and any on an element, but not those behind its hull of competing phases."]}}